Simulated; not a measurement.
{"formula": "Y4Al2O", "space_group": "I4/mmm", "property": "orbital make-up of the electronic states", "method": {"name": "r²SCAN, with Löwdin's projections of the states", "program": "our DFT code", "known_error": "In our tests on 61 crystals, our DFT code and VASP agreed within 0.05 eV on a centre and 1 point on a share nine times in ten, but another choice of orbitals often changes a share by 10 to 60% of itself, and typically moves a centre by 0.1 eV, or by 0.3 for an early metal's d and 0.7 for a metal's p."}, "notes": ["Our DFT code projects the states on free atoms' orbitals, made orthogonal by Löwdin's method, and our own script averages over energy, so counts and shares are approximate.", "A shell's centre is the mean energy of the middle 80% of its filled states, over all its element's atoms, and its marks are the means around their 10% and 90% points. Its count includes its share of the bonds, so a formally empty shell has one too.", "What a shell has below the lowest energy that is counted, as in the 2s bands of N, O and F, is left out, so its count can be short.", "Energies are from the Fermi level, and states are counted down to −12 eV. A shell may have gaps between its marks, so its centre is a mean and needn't be a level. Weight in a distant band can pull a mark far out, and the centre too.", "Densities of states are of both spins, and are converged to about 5%, except beside narrow peaks and in dips. Those at the Fermi level are averaged over about 0.1 eV, so beside a steep edge they take in its tail.", "The rest of the states lies in shells that aren't named, such as most elements' outer s, or in no orbital, as between the atoms. Most metals' empty p shells aren't projected on, so their neighbours' counts and shares take in part of that weight.", "The d shell of Y is wide enough to take in part of the neighbours' states, so its weight in the filled states and at the Fermi level can be too high."], "values": {"filled_shells": {"Y 4d": {"electrons_per_atom": 1.8, "centre_eV": -2.05, "lower_mark_eV": -5.8, "upper_mark_eV": -0.5}, "Al 3p": {"electrons_per_atom": 2.6, "centre_eV": -1.42, "lower_mark_eV": -2.7, "upper_mark_eV": -0.6}, "O 2p": {"electrons_per_atom": 4.9, "centre_eV": -6.14, "lower_mark_eV": -6.9, "upper_mark_eV": -5.2}}, "states_at_the_fermi_level_per_eV_per_atom": 0.33, "mean_states_per_eV_per_atom_in_ranges_from_the_fermi_level": {"−1.5 to 0 eV": 0.71, "−0.3 to 0 eV": 0.24, "0 to 0.3 eV": 0.8, "0 to 1.5 eV": 0.77}, "shares_at_the_fermi_level_percent": {"Y 4d": 68, "Al 3p": 22, "O 2p": 1, "the rest": 8}, "states_at_the_fermi_level_per_eV_per_atom_of_its_element": {"Y 4d": 0.4, "Al 3p": 0.26, "O 2p": 0.019}}, "structure": {"cell": {"a": 4.583, "c": 16.069}, "sites": [["Y", "4c", 0, 0.5, 0], ["Y", "4e", 0, 0, 0.1697], ["Al", "4e", 0, 0, 0.3641], ["O", "2a", 0, 0, 0]], "relaxed_in": "r²SCAN", "starting_structure": "a calculated one from the Alexandria database"}, "ground_state": {"method": "r²SCAN", "program": "our DFT code", "energy_above_hull_meV_per_atom": 81, "magnetic_order": "none"}, "notes_on_the_results": {"notes": ["Within 1.5 eV of the Fermi level the density of states, per eV and atom and averaged over about 0.1 eV, is highest (1.38) at −1.05 eV. It stays above half of that from −1.23 to −0.53 eV. Within 1.5 eV of the Fermi level it is lowest (0.21) at −0.25 eV."]}, "run_times": {"this_property": ["Our DFT code, r²SCAN single point with density of states (7 atoms, 8×8×8 k-mesh, 15×15×15 k-mesh for the density of states): 15 s on 16 vCPUs (AMD EPYC)."]}}